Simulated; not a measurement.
{"formula": "Fe2Ni5Al", "space_group": "I4/mmm", "property": "electric field gradients and quadrupole couplings", "method": {"name": "r²SCAN", "program": "our DFT code", "known_error": "In our tests on 74 crystals, none a known magnet or with a U, 83 quadrupole couplings lay typically 10% from the measured ones, but small ones can be far off, and in four salts with nearly degenerate d orbitals Fe's Mössbauer splittings were mostly 1.6 to 3 times too large."}, "notes": ["The gradients are for atoms at rest. Vzz is the tensor's principal value of largest size. A coupling is the size of eQVzz/h, for the isotope's tabulated quadrupole moment Q (Stone, IAEA, INDC(NDS)-0833, 2021). A site's number counts its element's sites in the structure's order.", "The gradients are those of the magnetic state, whose order, uneven filling of the orbitals or slight distortion can give a site a gradient or an asymmetry that the structure's symmetry forbids. Where it makes a site's atoms differ, the largest is given. An NQR line leaves out the hyperfine field of that order, which would split it.", "The remaining notes are on the crystal's structure and ground state.", "r²SCAN puts the magnetic metals Cr, Fe and Co too low in energy beside many of their compounds, so one that has been made can seem unstable, most of all where that element is among its competing phases.", "r²SCAN can give a metal moments that are too large, or that the real one lacks, and can choose the wrong order."], "caution": "Some of these results are doubtful; see the notes after them.", "structure": {"cell": {"a": 3.554, "c": 14.037}, "sites": [["Fe", "4e", 0, 0, 0.2516], ["Ni", "2a", 0, 0, 0], ["Ni", "8g", 0, 0.5, 0.1251], ["Al", "2b", 0, 0, 0.5]], "relaxed_in": "r²SCAN", "starting_structure": "a calculated one from the Alexandria database"}, "values": {"sites": {"Fe": {"Vzz_1e21_V_per_m2": 2.9, "asymmetry": 0.0}, "Ni1": {"Vzz_1e21_V_per_m2": -3.07, "asymmetry": 0.0, "isotope": "61Ni", "quadrupole_coupling_size_MHz": 12.0, "highest_NQR_line_MHz": 6.0}, "Ni2": {"Vzz_1e21_V_per_m2": -1.19, "asymmetry": 0.45, "isotope": "61Ni", "quadrupole_coupling_size_MHz": 4.65, "highest_NQR_line_MHz": 2.4}, "Al": {"Vzz_1e21_V_per_m2": 0.11, "asymmetry": 0.0, "Vzz_axis": "along c", "isotope": "27Al", "quadrupole_coupling_size_MHz": 0.401, "highest_NQR_line_MHz": 0.12}}}, "ground_state": {"method": "r²SCAN", "program": "our DFT code", "energy_above_hull_meV_per_atom": 23, "magnetic_order": "ferromagnetic"}, "notes_on_the_results": {"notes": ["By Löwdin's projections, Al's p orbital along the axis of Vzz holds 0.92 electrons, and the two across it 0.88 each on average. These counts move charge from anions to cations, so they compare only between sites with like neighbours, and to about 0.03 electron. In our tests an imbalance of under 0.2 electron followed the gradient poorly.", "The gradient at Ni1 and Ni2 is less sure than the known error says. In our repeats of gradients over 0.3 × 10²¹ V/m² that passed our other checks, our DFT code's and VASP's sizes differed by over a quarter at 17 of 48 sites of Ni and 12 of 44 of Ir, against 4% of all others.", "At Fe, Ni1 and Ni2, a coarser mesh of k-points may change the gradient by up to a quarter, or by 0.04 × 10²¹ V/m² where it is small."]}, "run_times": {"this_property": ["Our DFT code, r²SCAN single point with electric field gradients, 2 runs (8 atoms, spin-polarised): 52 s (2,352 k-points) and 1.9 min (4,608 k-points) on 16 vCPUs (AMD EPYC).", "Our DFT code, r²SCAN single point (8 atoms, 1,024 k-points, spin-polarised): 96 s on 4 vCPUs (AMD EPYC).", "Together these used 50 vCPU-minutes."]}}